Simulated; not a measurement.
{"formula": "La5Ge3C", "space_group": "P6_3/mcm", "property": "optical response and colour of a metal", "method": {"name": "r²SCAN", "program": "dft", "known_error": "In our tests on 21 metals, its reflectance near 633 nm missed the measured one by 4 percentage points in the median, but by 19 to 28 in copper, TiN and AuAl₂, and in an earlier test by 38 in VN."}, "notes": ["The spectrum is that of independent particles, without local fields or spin–orbit coupling. The free electrons' damping isn't calculated, but taken as 0.1 eV. The transitions between bands are smeared by 0.1 eV, and their lifetimes, which would smooth peaks and dips, are left out.", "A reflectance is a flat surface's at normal incidence, and the colour is that of its mirror reflection in daylight. They and ε are means over polarisations. The film is free-standing and has that mean ε, and the sunlight is AM1.5G. The sphere is far smaller than the wavelength, and a value for a range is a mean over photon energy. The dip is the lowest clear local minimum from 390 to 750 nm, and its place is only rough.", "r²SCAN misplaces the f levels of La, so the transitions from or to them are unreliable.", "The lowest plasmon is taken as the first energy at which ε₁ rises through zero with an ε₂ under 2, or under 5 if that zero is sharp. The strongest peak of energy loss can lie far higher. Over 8 eV ε₁ often grazes zero, so the plasmon can be many eV wide, and another zero could have counted. Its energy hasn't been tested against measurement."], "structure": {"cell": {"a": 8.994, "c": 7.038}, "sites": [["La", "4d", "1/3", "2/3", 0], ["La", "6g", 0.2201, 0, 0.25], ["Ge", "6g", 0.5831, 0, 0.25], ["C", "2b", 0, 0, 0]], "relaxed_in": "r²SCAN", "starting_structure": "a guess, made by putting other elements into another crystal's structure, and relaxing or resizing it with learned potentials"}, "values": {"unscreened_plasma_energy_of_free_electrons_eV": 1.44, "least_unscreened_plasma_energy_over_polarisations_eV": 1.02, "polarisation_of_plasmon_and_onset": "along c", "lowest_plasmon_eV": 12.96, "interband_onset_eV": null, "reflectance_percent": {"450 nm": 45, "550 nm": 46, "633 nm": 44, "650 nm": 43}, "permittivity_at_633_nm": {"ε1": 9.0, "ε2": 15}, "dip_in_reflectance": {"wavelength_nm": 670, "reflectance_percent": 42}, "interband_ε2": {"0.5 eV": 24, "0.75 eV": 20, "1 eV": 24, "1.25 eV": 20, "1.5 eV": 16, "2 eV": 16, "3 eV": 12, "5 eV": 11}, "colour_CIELAB": {"L*": 74, "a*": -2, "b*": 1, "C*": 3}, "sunlight_absorbed_by_an_opaque_piece_percent": 53, "daylight_through_a_10_nm_film_percent": 27, "width_of_hyperbolic_range_eV": 0.0, "absorption_of_a_small_sphere_in_water_um2_per_um3": {"400 to 700 nm": 14, "700 to 1350 nm": 5.7}, "mean_interband_ε2_from_800_to_2500_nm": 21}, "ground_state": {"method": "r²SCAN", "program": "dft", "energy_above_hull_meV_per_atom": 97, "magnetic_order": "none"}, "notes_on_the_results": {"notes": ["The free electrons' plasma energy is 1.44 eV (1.0 across c and 2.0 along c). The plasmon is given for light polarised along c, where the crystal conducts best. That polarisation's ε₁ first rises through zero at 0.42 eV, but with an ε₂ of 23 that is too damped to count as a plasmon. The lowest zero that is sharp, or has little loss, is the plasmon at 12.96 eV.", "Up to 8 eV, the mean ε₂ of the transitions between bands has a local peak of 11 at 5.0 eV. For light polarised along c, the ε₂ of the transitions between bands is already over 1 at 0.3 eV, the lowest energy that is looked at, so no onset is given. A clear window, in which it stays under 1 just above the plasmon, is looked for only where the plasmon lies under 5 eV.", "At 633 nm, depending on the polarisation, it reflects 42% across c and 48% along c, a contrast of 6 points.", "The absorption of a small sphere of it in water has no strong, clear peak between 0.5 and 5 eV, but rises to 45 μm² per μm³ by 5 eV. The sphere's plasmon needs ε₁ near −3.5 and a small ε₂.", "From 4.12 eV to 4.83 eV, ε₁ is negative for one polarisation and positive for another, and that is the widest of several such stretches. But to count as hyperbolic it has to be larger in size than ε₂ in both, and no such range is 0.05 eV wide. Within that stretch it comes nearest at 4.24 eV, where ε is 2.5 + 7.8i across c and −0.98 + 8.5i along c."]}, "run_times": {"this_property": ["r²SCAN single point with independent-particle optics (18 atoms, 150 k-points, 356 bands, k·p interpolation between the k-points): 7.5 min on 4 vCPUs (Intel Xeon)."]}}